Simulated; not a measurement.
{"material": "TaAl₃ on c-BN(001)", "family": "contacts to nitride semiconductors", "design": {"semiconductor": "c-BN", "face": "(001)", "contact": "TaAl3"}, "name": "TaAl₃ on c-BN(001)", "semiconductor": "c-BN", "semiconductor_face": "(001)", "contact": "TaAl3", "contact_structure": "relaxed from COD 4312726", "contact_space_group": "I4/mmm", "spin": "none, so any magnetic order is left out", "terminating_element": null, "segregated_element": null, "method": "Periodic cells of alternating semiconductor and contact, each with two interfaces and its own orientation of the contact, which takes the strain. The learned potential PET-MAD chose each cell's endings and arrangement. Our DFT code then relaxed all but the semiconductor's middle in r²SCAN (PAW, 480 eV). A barrier joins r²SCAN's Fermi level to the bulk's HSE06 band edges through the electrostatic potential in that middle, with spin–orbit coupling in the valence edge. It and the interface energy are means of the cell's two interfaces. The interface energy is against the bulk semiconductor and the strained contact, whose strain energy is the learned potential's, at the chemical potentials given, which are in the middle of any range that is left free, and against the pure element for any added atoms. That with no reservoir has each cell at the potentials that favour it least, of those that the two crystals allow. A relaxation has settled once its forces are under 0.12 eV/Å and the next step promises under 0.03 eV, or once they are under 0.35 eV/Å and two steps have gained under 0.03 eV.", "check_against_measurements": {"summary": "This method failed its comparison with measurements on such contacts. Against published electron barriers of 13 contacts on GaN and AlN, it was 1.16 eV off (root mean square), though studies of n-type and p-type layers differ by more than that among themselves. Within one study, the difference between two contacts was 1.00 eV off, which is worse than the 0.42 eV of predicting none. AlGaN₂, BN, most compounds and interface energies are unchecked. That comparison came before the search was made to favour stoichiometric faces, and a rerun of most of its cases was still worse than predicting none. The calculated gaps of GaN and AlN are 3.15 and 5.61 eV, against a measured 3.43 (Liu et al., MRS Proceedings) and 6.02 (Physical Review B 82, 075208, 2010). So these values are this method's, and aren't known to be a real contact's.", "properties": {}}, "notes": ["every interface is clean and at 0 K; the search lets the outer 3 to 4 Å of each crystal mix, which for a reactive metal can take up most or all of the contact, as that may be only 11 Å thick", "the search is short and can miss the lowest arrangement, and the barriers have no image lowering or band bending", "the k-mesh is shifted to leave out the zone's centre, so states at a band's very edge aren't sampled; a negative barrier means that the Fermi level lies in the band, and its size is rough", "VASP supplied the band edges' small steps from the k-mesh to the true extrema, and the spin–orbit shift", "in choosing the cells, any more or less N than a stoichiometric face has was priced at whichever end of the semiconductor's range of chemical potentials favours it least"], "caution": "Some of these results are doubtful; see the notes after them.", "electron_barrier_eV": 3.17, "hole_barrier_eV": 2.61, "hse06_band_gap_eV": 5.78, "interface_energy_J_per_m2": 3.23, "interface_energy_with_no_reservoir_J_per_m2": 3.84, "values_are": "means over the cells", "cells_without_a_result": 0, "barrier_standard_error_eV": 0.19, "barrier_standard_error_is": "from the 0.27 eV by which such a contact's cells usually scatter", "chemical_potentials_against_the_elements_eV": {"B": -1.32, "N": -1.32, "Ta": -0.74, "Al": -0.25}, "cells": [{"contact_face": "(112)", "contact_strains_percent": [1.3, -5.8], "area_angstrom2": 26.1, "formula": "Al18B36N36Ta4", "electron_barrier_eV": 3.33, "hole_barrier_eV": 2.45, "interface_energy_J_per_m2": 3.12, "k_mesh": [6, 6, 1], "largest_force_eV_per_angstrom": 0.284, "relaxation_settled": true, "thickest_mixed_layer_angstrom": 0.0, "contact_atoms": 22, "contact_atoms_over_3.6_angstrom_from_the_semiconductors": 13, "structure_from_the_learned_potential": {"lattice_angstrom": [[5.11, 0.0, 0.0], [0.0, 5.11, 0.0], [-0.836, -2.346, 29.631]], "species": ["Al", "Al", "Al", "Ta", "Al", "Al", "Al", "N", "N", "B", "B", "B", "B", "N", "N", "N", "N", "B", "B", "B", "B", "N", "N", "N", "N", "B", "B", "B", "B", "N", "N", "N", "N", "B", "B", "B", "B", "N", "N", "N", "N", "B", "B", "B", "B", "N", "N", "N", "N", "B", "B", "B", "B", "N", "N", "N", "N", "B", "B", "B", "B", "N", "N", "N", "N", "B", "B", "B", "B", "N", "N", "N", "N", "B", "B", "B", "B", "N", "N", "Al", "Al", "Al", "Al", "Ta", "Al", "Al", "Al", "Al", "Al", "Ta", "Al", "Al", "Al", "Ta"], "cartesian_positions_angstrom": [[5.124, 3.685, -11.344], [2.614, 2.394, -11.376], [5.077, 1.119, -11.409], [2.52, 4.956, -11.347], [2.58, 3.591, -9.066], [1.282, 0.824, -9.068], [3.896, 0.728, -8.934], [1.331, 2.497, -8.126], [3.793, 2.509, -8.099], [0.011, 2.6, -7.306], [0.347, 0.039, -7.164], [2.555, 2.483, -7.166], [2.226, 5.1, -7.146], [0.014, 3.852, -6.363], [0.018, 1.309, -6.31], [2.538, 3.816, -6.309], [2.55, 1.249, -6.266], [3.84, 3.853, -5.44], [3.85, 1.257, -5.414], [1.269, 3.821, -5.394], [1.272, 1.288, -5.373], [3.84, 2.559, -4.532], [3.84, 5.105, -4.514], [1.272, 5.107, -4.502], [1.276, 2.557, -4.495], [2.565, 2.559, -3.61], [2.56, -0.001, -3.607], [5.107, 2.557, -3.607], [5.109, -0.003, -3.603], [2.555, 3.832, -2.71], [2.555, 1.278, -2.71], [5.11, 3.832, -2.71], [5.11, 1.278, -2.71], [3.832, 1.278, -1.807], [3.832, 3.832, -1.807], [1.278, 1.278, -1.807], [1.278, 3.832, -1.807], [3.832, 2.555, -0.903], [3.832, 5.11, -0.903], [1.278, 2.555, -0.903], [1.278, 5.11, -0.903], [0.0, 0.0, 0.0], [0.0, 2.555, 0.0], [2.555, 0.0, 0.0], [2.555, 2.555, 0.0], [0.0, 1.278, 0.903], [0.0, 3.832, 0.903], [2.555, 1.278, 0.903], [2.555, 3.832, 0.903], [1.278, 3.832, 1.807], [1.278, 1.278, 1.807], [3.832, 3.832, 1.807], [3.832, 1.278, 1.807], [1.278, 5.11, 2.71], [1.278, 2.555, 2.71], [3.832, 5.11, 2.71], [3.832, 2.555, 2.71], [2.552, 2.558, 3.606], [2.554, 0.001, 3.61], [0.003, 2.563, 3.608], [0.004, -0.006, 3.61], [5.113, 1.282, 4.495], [2.55, 1.286, 4.507], [2.547, 3.827, 4.516], [0.006, 3.829, 4.532], [3.846, 1.287, 5.374], [1.262, 1.289, 5.397], [3.816, 3.819, 5.414], [1.295, 3.83, 5.447], [3.819, 0.011, 6.265], [1.262, 0.025, 6.317], [3.865, 2.538, 6.316], [1.29, 2.542, 6.368], [2.551, 0.314, 7.16], [2.586, 2.21, 7.17], [5.052, 0.01, 7.178], [0.046, 2.548, 7.321], [5.043, 3.878, 8.118], [5.045, 1.231, 8.15], [3.172, 3.802, 8.798], [3.336, 1.272, 9.027], [0.907, 5.095, 9.209], [2.354, 2.615, 11.172], [2.461, 0.059, 11.352], [4.942, 3.865, 11.393], [4.992, 1.32, 11.445], [3.899, 0.045, 13.674], [1.329, 1.322, 13.684], [1.307, 3.875, 13.643], [3.84, 2.601, 13.635], [0.217, 2.596, 15.957], [2.78, 3.872, 15.934], [2.809, 1.322, 15.973], [0.251, 0.045, 15.982]]}, "structure_relaxed_in_r2scan": {"lattice_angstrom": [[5.11, 0.0, 0.0], [0.0, 5.11, 0.0], [-1.133, -2.232, 29.755]], "species": ["Al", "Al", "Al", "Ta", "Al", "Al", "Al", "N", "N", "B", "B", "B", "B", "N", "N", "N", "N", "B", "B", "B", "B", "N", "N", "N", "N", "B", "B", "B", "B", "N", "N", "N", "N", "B", "B", "B", "B", "N", "N", "N", "N", "B", "B", "B", "B", "N", "N", "N", "N", "B", "B", "B", "B", "N", "N", "N", "N", "B", "B", "B", "B", "N", "N", "N", "N", "B", "B", "B", "B", "N", "N", "N", "N", "B", "B", "B", "B", "N", "N", "Al", "Al", "Al", "Al", "Ta", "Al", "Al", "Al", "Al", "Al", "Ta", "Al", "Al", "Al", "Ta"], "cartesian_positions_angstrom": [[5.21, 3.554, -11.353], [2.762, 2.256, -11.429], [5.224, 0.979, -11.409], [2.602, 4.82, -11.433], [2.521, 3.517, -9.143], [1.26, 0.762, -8.953], [3.853, 0.761, -9.042], [1.322, 2.491, -8.1], [3.776, 2.491, -8.14], [-0.014, 2.591, -7.32], [-0.235, 0.041, -7.179], [2.56, 2.486, -7.17], [2.763, 5.107, -7.151], [-0.003, 3.856, -6.373], [-0.009, 1.297, -6.322], [2.562, 3.828, -6.315], [2.561, 1.245, -6.274], [3.839, 3.824, -5.422], [3.842, 1.288, -5.392], [1.271, 3.847, -5.438], [1.267, 1.265, -5.415], [3.837, 2.563, -4.508], [3.838, 5.104, -4.514], [1.271, 5.107, -4.509], [1.272, 2.559, -4.52], [2.555, 2.559, -3.613], [2.558, -0.002, -3.613], [5.109, 2.558, -3.611], [5.106, -0.004, -3.61], [2.555, 3.832, -2.71], [2.555, 1.278, -2.71], [5.11, 3.832, -2.71], [5.11, 1.278, -2.71], [3.832, 1.278, -1.807], [3.832, 3.832, -1.807], [1.278, 1.278, -1.807], [1.278, 3.832, -1.807], [3.832, 2.555, -0.903], [3.832, 5.11, -0.903], [1.278, 2.555, -0.903], [1.278, 5.11, -0.903], [0.0, 0.0, 0.0], [0.0, 2.555, 0.0], [2.555, 0.0, 0.0], [2.555, 2.555, 0.0], [0.0, 1.278, 0.903], [0.0, 3.832, 0.903], [2.555, 1.278, 0.903], [2.555, 3.832, 0.903], [1.278, 3.832, 1.807], [1.278, 1.278, 1.807], [3.832, 3.832, 1.807], [3.832, 1.278, 1.807], [1.278, 5.11, 2.71], [1.278, 2.555, 2.71], [3.832, 5.11, 2.71], [3.832, 2.555, 2.71], [2.551, 2.553, 3.61], [2.552, 0.003, 3.613], [0.003, 2.56, 3.609], [0.004, -0.003, 3.612], [5.112, 1.283, 4.499], [2.55, 1.284, 4.512], [2.553, 3.826, 4.515], [0.004, 3.828, 4.529], [3.846, 1.286, 5.388], [1.26, 1.285, 5.411], [3.821, 3.819, 5.422], [1.293, 3.83, 5.445], [3.81, 0.009, 6.273], [1.263, 0.016, 6.32], [3.863, 2.539, 6.325], [1.299, 2.547, 6.37], [2.55, 0.241, 7.14], [2.594, 2.296, 7.157], [5.046, 0.009, 7.185], [0.041, 2.544, 7.332], [5.033, 3.876, 8.124], [5.036, 1.229, 8.156], [3.219, 3.825, 8.852], [3.262, 1.285, 8.989], [0.845, 5.09, 9.254], [2.227, 2.58, 11.182], [2.357, 0.026, 11.412], [4.838, 3.848, 11.472], [4.873, 1.289, 11.502], [3.763, 0.022, 13.727], [1.2, 1.301, 13.749], [1.184, 3.853, 13.728], [3.71, 2.575, 13.694], [0.027, 2.568, 16.038], [2.631, 3.848, 16.021], [2.644, 1.295, 16.049], [0.091, 0.017, 16.033]]}}, {"contact_face": "(101)", "contact_strains_percent": [2.9, -5.4], "area_angstrom2": 52.2, "formula": "Al37B80N82Ta9", "electron_barrier_eV": 3.01, "hole_barrier_eV": 2.77, "interface_energy_J_per_m2": 3.33, "rough_electron_barriers_at_the_semiconductors_upper_and_lower_faces_from_the_field_in_its_middle_eV": [2.88, 3.14], "k_mesh": [6, 4, 1], "largest_force_eV_per_angstrom": 0.511, "relaxation_settled": false, "thickest_mixed_layer_angstrom": 0.0, "contact_atoms": 46, "contact_atoms_over_3.6_angstrom_from_the_semiconductors": 27, "structure_from_the_learned_potential": {"lattice_angstrom": [[5.11, 0.0, 0.0], [0.0, 10.22, 0.0], [2.724, -0.309, 32.463]], "species": ["Ta", "Ta", "Ta", "Al", "Al", "Al", "Al", "Al", "Al", "Al", "Al", "Al", "N", "N", "N", "N", "B", "B", "B", "B", "B", "B", "B", "B", "N", "N", "N", "N", "N", "N", "N", "N", "B", "B", "B", "B", "B", "B", "B", "B", "N", "N", "N", "N", "N", "N", "N", "N", "B", "B", "B", "B", "B", "B", "B", "B", "N", "N", "N", "N", "N", "N", "N", "N", "B", "B", "B", "B", "B", "B", "B", "B", "N", "N", "N", "N", "N", "N", "N", "N", "B", "B", "B", "B", "B", "B", "B", "B", "N", "N", "N", "N", "N", "N", "N", "N", "B", "B", "B", "B", "B", "B", "B", "B", "N", "N", "N", "N", "N", "N", "N", "N", "B", "B", "B", "B", "B", "B", "B", "B", "N", "N", "N", "N", "N", "N", "N", "N", "B", "B", "B", "B", "B", "B", "B", "B", "N", "N", "N", "N", "N", "N", "N", "N", "B", "B", "B", "B", "B", "B", "B", "B", "N", "N", "N", "N", "N", "N", "N", "N", "B", "B", "B", "B", "B", "B", "B", "B", "N", "N", "N", "N", "N", "N", "Al", "Al", "Al", "Al", "Al", "Al", "Al", "Al", "Al", "Al", "Ta", "Ta", "Ta", "Al", "Al", "Al", "Al", "Al", "Al", "Al", "Al", "Al", "Ta", "Ta", "Ta", "Al", "Al", "Al", "Al", "Al", "Al", "Al", "Al", "Al"], "cartesian_positions_angstrom": [[1.466, 4.055, -11.646], [3.094, 7.424, -11.584], [4.922, 0.678, -11.521], [2.379, 1.632, -10.965], [4.051, 5.05, -10.802], [0.54, 8.471, -10.648], [1.39, 6.15, -9.758], [0.042, 2.745, -9.71], [2.455, 3.802, -9.024], [3.786, 0.561, -9.008], [3.873, 7.066, -8.986], [1.208, 0.454, -8.814], [3.829, 5.237, -8.195], [3.812, 2.44, -8.165], [1.338, 5.187, -8.115], [1.245, 2.432, -8.104], [0.013, 5.106, -7.335], [5.085, 2.546, -7.224], [2.579, 5.193, -7.244], [2.55, 2.485, -7.215], [4.795, 10.237, -7.158], [2.879, 10.2, -7.143], [4.748, 7.674, -7.021], [2.954, 7.669, -7.008], [5.102, 3.838, -6.36], [2.562, 3.833, -6.345], [2.567, 8.939, -6.313], [0.018, 6.389, -6.318], [5.092, 8.956, -6.311], [2.56, 1.264, -6.274], [5.084, 1.298, -6.271], [2.57, 6.407, -6.282], [1.272, 3.84, -5.444], [3.838, 3.837, -5.439], [1.275, 8.946, -5.421], [1.267, 1.257, -5.393], [1.283, 6.405, -5.41], [3.855, 6.373, -5.37], [3.833, 1.297, -5.367], [3.839, 8.96, -5.333], [1.278, 2.561, -4.523], [1.278, 7.675, -4.509], [1.275, 10.204, -4.502], [1.284, 5.116, -4.52], [3.844, 5.108, -4.514], [3.83, 2.569, -4.508], [3.84, 7.668, -4.497], [3.828, 0.011, -4.486], [2.556, 7.664, -3.602], [2.552, 0.001, -3.597], [2.553, 2.565, -3.613], [2.562, 5.102, -3.614], [5.116, 7.665, -3.599], [5.112, 0.002, -3.598], [5.112, 2.563, -3.616], [5.12, 5.101, -3.611], [2.555, 8.942, -2.71], [2.555, 1.278, -2.71], [2.555, 3.832, -2.71], [2.555, 6.387, -2.71], [5.11, 8.942, -2.71], [5.11, 1.278, -2.71], [5.11, 3.832, -2.71], [5.11, 6.387, -2.71], [3.832, 6.387, -1.807], [3.832, 8.942, -1.807], [3.832, 1.278, -1.807], [3.832, 3.832, -1.807], [1.278, 6.387, -1.807], [1.278, 8.942, -1.807], [1.278, 1.278, -1.807], [1.278, 3.832, -1.807], [3.832, 7.665, -0.903], [3.832, 10.22, -0.903], [3.832, 2.555, -0.903], [3.832, 5.11, -0.903], [1.278, 7.665, -0.903], [1.278, 10.22, -0.903], [1.278, 2.555, -0.903], [1.278, 5.11, -0.903], [0.0, 5.11, 0.0], [0.0, 7.665, 0.0], [0.0, 0.0, 0.0], [0.0, 2.555, 0.0], [2.555, 5.11, 0.0], [2.555, 7.665, 0.0], [2.555, 0.0, 0.0], [2.555, 2.555, 0.0], [0.0, 6.387, 0.903], [0.0, 8.942, 0.903], [0.0, 1.278, 0.903], [0.0, 3.832, 0.903], [2.555, 6.387, 0.903], [2.555, 8.942, 0.903], [2.555, 1.278, 0.903], [2.555, 3.832, 0.903], [1.278, 3.832, 1.807], [1.278, 6.387, 1.807], [1.278, 8.942, 1.807], [1.278, 1.278, 1.807], [3.832, 3.832, 1.807], [3.832, 6.387, 1.807], [3.832, 8.942, 1.807], [3.832, 1.278, 1.807], [1.278, 5.11, 2.71], [1.278, 7.665, 2.71], [1.278, 10.22, 2.71], [1.278, 2.555, 2.71], [3.832, 5.11, 2.71], [3.832, 7.665, 2.71], [3.832, 10.22, 2.71], [3.832, 2.555, 2.71], [2.556, 2.557, 3.611], [2.558, 5.114, 3.613], [2.556, 7.663, 3.609], [2.553, 0.001, 3.61], [0.001, 2.556, 3.612], [0.002, 5.114, 3.615], [-0.0, 7.666, 3.608], [0.001, -0.001, 3.608], [5.107, 1.278, 4.512], [2.553, 1.28, 4.514], [5.1, 8.937, 4.511], [2.547, 8.937, 4.51], [2.558, 6.389, 4.523], [0.006, 6.393, 4.522], [2.561, 3.837, 4.519], [0.004, 3.836, 4.52], [3.83, 1.275, 5.408], [1.267, 8.932, 5.401], [1.274, 1.276, 5.402], [3.821, 8.933, 5.409], [3.838, 6.393, 5.42], [3.84, 3.834, 5.418], [1.284, 6.39, 5.427], [1.287, 3.832, 5.422], [1.258, 10.214, 6.284], [3.838, 2.55, 6.317], [3.809, 10.21, 6.307], [1.284, 2.551, 6.325], [3.857, 5.117, 6.326], [1.3, 5.111, 6.344], [1.271, 7.665, 6.34], [3.826, 7.665, 6.338], [2.502, 10.222, 7.182], [5.108, 10.215, 7.174], [0.003, 2.544, 7.207], [2.57, 2.534, 7.211], [2.596, 5.118, 7.218], [0.022, 5.107, 7.219], [5.102, 7.673, 7.227], [2.545, 7.683, 7.237], [2.517, 1.257, 8.109], [5.099, 1.278, 8.096], [2.636, 3.83, 8.13], [5.085, 8.952, 8.107], [2.481, 8.972, 8.129], [0.041, 3.828, 8.148], [0.018, 6.371, 8.156], [2.584, 6.386, 8.168], [3.807, 0.879, 8.825], [3.787, 9.339, 8.905], [3.904, 3.786, 8.964], [3.878, 6.458, 8.949], [1.384, 3.836, 9.06], [1.22, 1.272, 9.088], [1.166, 8.956, 9.112], [1.286, 6.355, 9.16], [1.375, 2.544, 9.875], [1.249, 7.669, 9.973], [1.084, 0.026, 9.998], [1.387, 5.057, 10.0], [3.898, 3.743, 10.402], [3.884, 6.625, 10.36], [2.901, 8.169, 10.656], [4.337, 0.01, 10.769], [2.921, 2.251, 10.928], [2.934, 5.216, 11.163], [0.477, 3.523, 11.192], [0.156, 7.243, 11.553], [1.573, 0.188, 11.904], [4.351, 1.508, 13.008], [1.067, 5.122, 13.117], [2.626, 8.372, 13.172], [1.794, 2.534, 13.651], [5.224, 9.34, 13.873], [3.618, 6.01, 13.836], [4.487, 3.585, 14.585], [1.108, 7.01, 14.796], [2.777, 0.191, 14.702], [2.057, 4.541, 15.539], [3.741, 7.96, 15.627], [0.328, 1.169, 15.533], [4.645, 5.526, 16.428], [1.24, 8.981, 16.481], [2.938, 2.154, 16.42], [2.17, 6.568, 17.359], [3.861, 9.976, 17.338], [0.469, 3.156, 17.307], [3.104, 4.172, 18.199], [4.784, 7.554, 18.211], [1.391, 0.761, 18.219], [0.61, 5.161, 19.085], [2.297, 8.576, 19.161], [4.007, 1.746, 19.065], [3.227, 6.166, 19.982], [4.91, 9.486, 19.969], [1.57, 2.744, 19.931]]}, "structure_relaxed_in_r2scan": {"lattice_angstrom": [[5.11, 0.0, 0.0], [0.0, 10.22, 0.0], [2.761, -0.397, 32.464]], "species": ["Ta", "Ta", "Ta", "Al", "Al", "Al", "Al", "Al", "Al", "Al", "Al", "Al", "N", "N", "N", "N", "B", "B", "B", "B", "B", "B", "B", "B", "N", "N", "N", "N", "N", "N", "N", "N", "B", "B", "B", "B", "B", "B", "B", "B", "N", "N", "N", "N", "N", "N", "N", "N", "B", "B", "B", "B", "B", "B", "B", "B", "N", "N", "N", "N", "N", "N", "N", "N", "B", "B", "B", "B", "B", "B", "B", "B", "N", "N", "N", "N", "N", "N", "N", "N", "B", "B", "B", "B", "B", "B", "B", "B", "N", "N", "N", "N", "N", "N", "N", "N", "B", "B", "B", "B", "B", "B", "B", "B", "N", "N", "N", "N", "N", "N", "N", "N", "B", "B", "B", "B", "B", "B", "B", "B", "N", "N", "N", "N", "N", "N", "N", "N", "B", "B", "B", "B", "B", "B", "B", "B", "N", "N", "N", "N", "N", "N", "N", "N", "B", "B", "B", "B", "B", "B", "B", "B", "N", "N", "N", "N", "N", "N", "N", "N", "B", "B", "B", "B", "B", "B", "B", "B", "N", "N", "N", "N", "N", "N", "Al", "Al", "Al", "Al", "Al", "Al", "Al", "Al", "Al", "Al", "Ta", "Ta", "Ta", "Al", "Al", "Al", "Al", "Al", "Al", "Al", "Al", "Al", "Ta", "Ta", "Ta", "Al", "Al", "Al", "Al", "Al", "Al", "Al", "Al", "Al"], "cartesian_positions_angstrom": [[1.435, 4.107, -11.616], [3.04, 7.478, -11.563], [4.888, 0.735, -11.551], [2.354, 1.675, -10.978], [4.027, 5.122, -10.758], [0.472, 8.53, -10.751], [1.398, 6.453, -9.499], [0.014, 2.765, -9.68], [2.399, 3.855, -9.032], [3.797, 0.492, -9.023], [3.852, 7.156, -8.894], [1.209, 0.458, -8.77], [3.812, 5.239, -8.197], [3.815, 2.447, -8.203], [1.336, 5.171, -8.112], [1.249, 2.407, -8.132], [0.005, 5.108, -7.342], [5.088, 2.548, -7.236], [2.576, 5.203, -7.228], [2.557, 2.472, -7.238], [4.83, 10.226, -7.155], [2.858, 10.195, -7.145], [4.978, 7.665, -7.149], [2.7, 7.664, -7.142], [5.106, 3.837, -6.359], [2.572, 3.821, -6.353], [2.566, 8.933, -6.329], [0.006, 6.399, -6.331], [5.102, 8.932, -6.336], [2.567, 1.245, -6.302], [5.073, 1.29, -6.293], [2.573, 6.42, -6.272], [1.285, 3.836, -5.465], [3.839, 3.834, -5.448], [1.275, 8.944, -5.432], [1.265, 1.261, -5.428], [1.273, 6.399, -5.419], [3.853, 6.376, -5.4], [3.832, 1.3, -5.383], [3.843, 8.93, -5.38], [1.278, 2.559, -4.536], [1.281, 7.671, -4.51], [1.281, 10.212, -4.52], [1.276, 5.107, -4.529], [3.835, 5.105, -4.518], [3.839, 2.567, -4.504], [3.845, 7.658, -4.502], [3.835, 0.001, -4.504], [2.563, 7.666, -3.607], [2.559, -0.002, -3.608], [2.554, 2.561, -3.619], [2.553, 5.105, -3.619], [5.115, 7.667, -3.602], [5.114, -0.002, -3.608], [5.12, 2.56, -3.614], [5.111, 5.105, -3.618], [2.555, 8.942, -2.71], [2.555, 1.278, -2.71], [2.555, 3.832, -2.71], [2.555, 6.387, -2.71], [5.11, 8.942, -2.71], [5.11, 1.278, -2.71], [5.11, 3.832, -2.71], [5.11, 6.387, -2.71], [3.832, 6.387, -1.807], [3.832, 8.942, -1.807], [3.832, 1.278, -1.807], [3.832, 3.832, -1.807], [1.278, 6.387, -1.807], [1.278, 8.942, -1.807], [1.278, 1.278, -1.807], [1.278, 3.832, -1.807], [3.832, 7.665, -0.903], [3.832, 10.22, -0.903], [3.832, 2.555, -0.903], [3.832, 5.11, -0.903], [1.278, 7.665, -0.903], [1.278, 10.22, -0.903], [1.278, 2.555, -0.903], [1.278, 5.11, -0.903], [0.0, 5.11, 0.0], [0.0, 7.665, 0.0], [0.0, 0.0, 0.0], [0.0, 2.555, 0.0], [2.555, 5.11, 0.0], [2.555, 7.665, 0.0], [2.555, 0.0, 0.0], [2.555, 2.555, 0.0], [0.0, 6.387, 0.903], [0.0, 8.942, 0.903], [0.0, 1.278, 0.903], [0.0, 3.832, 0.903], [2.555, 6.387, 0.903], [2.555, 8.942, 0.903], [2.555, 1.278, 0.903], [2.555, 3.832, 0.903], [1.278, 3.832, 1.807], [1.278, 6.387, 1.807], [1.278, 8.942, 1.807], [1.278, 1.278, 1.807], [3.832, 3.832, 1.807], [3.832, 6.387, 1.807], [3.832, 8.942, 1.807], [3.832, 1.278, 1.807], [1.278, 5.11, 2.71], [1.278, 7.665, 2.71], [1.278, 10.22, 2.71], [1.278, 2.555, 2.71], [3.832, 5.11, 2.71], [3.832, 7.665, 2.71], [3.832, 10.22, 2.71], [3.832, 2.555, 2.71], [2.556, 2.555, 3.609], [2.556, 5.108, 3.616], [2.555, 7.665, 3.609], [2.553, -0.0, 3.607], [0.001, 2.558, 3.612], [0.002, 5.113, 3.615], [0.0, 7.671, 3.611], [-0.001, 0.004, 3.606], [5.102, 1.28, 4.508], [2.549, 1.278, 4.506], [5.1, 8.945, 4.512], [2.55, 8.939, 4.51], [2.56, 6.39, 4.518], [-0.002, 6.394, 4.519], [2.557, 3.83, 4.523], [0.006, 3.837, 4.523], [3.824, 1.273, 5.404], [1.268, 8.941, 5.408], [1.27, 1.284, 5.401], [3.822, 8.945, 5.418], [3.836, 6.393, 5.426], [3.838, 3.829, 5.419], [1.282, 6.398, 5.416], [1.286, 3.841, 5.43], [1.246, 10.226, 6.282], [3.838, 2.543, 6.311], [3.799, 10.222, 6.303], [1.28, 2.556, 6.323], [3.852, 5.112, 6.323], [1.294, 5.13, 6.335], [1.27, 7.664, 6.329], [3.826, 7.671, 6.333], [2.488, 10.22, 7.199], [5.094, 10.219, 7.196], [-0.002, 2.538, 7.222], [2.57, 2.528, 7.221], [2.589, 5.12, 7.225], [0.021, 5.114, 7.227], [5.103, 7.685, 7.234], [2.541, 7.69, 7.242], [2.513, 1.25, 8.118], [5.08, 1.278, 8.114], [2.628, 3.83, 8.124], [5.076, 8.954, 8.117], [2.483, 8.974, 8.124], [0.035, 3.83, 8.133], [0.016, 6.382, 8.153], [2.578, 6.394, 8.164], [3.786, 0.891, 8.893], [3.775, 9.309, 8.93], [3.9, 3.778, 8.95], [3.875, 6.466, 8.953], [1.374, 3.839, 9.054], [1.213, 1.269, 9.078], [1.173, 8.958, 9.101], [1.281, 6.355, 9.16], [1.346, 2.55, 9.862], [1.244, 7.664, 9.968], [1.117, 0.024, 9.991], [1.376, 5.057, 10.002], [3.887, 3.77, 10.371], [3.875, 6.607, 10.359], [2.894, 8.132, 10.641], [4.425, -0.066, 10.795], [2.916, 2.259, 10.877], [2.915, 5.203, 11.168], [0.455, 3.547, 11.159], [0.153, 7.252, 11.536], [1.671, 0.141, 11.887], [4.321, 1.506, 13.017], [0.974, 5.086, 13.147], [2.569, 8.295, 13.145], [1.754, 2.517, 13.605], [5.165, 9.307, 13.753], [3.54, 5.951, 13.836], [4.456, 3.555, 14.641], [1.048, 6.985, 14.799], [2.736, 0.148, 14.671], [2.011, 4.497, 15.549], [3.702, 7.94, 15.598], [0.292, 1.113, 15.526], [4.606, 5.505, 16.459], [1.202, 8.956, 16.496], [2.9, 2.109, 16.448], [2.129, 6.533, 17.345], [3.83, 9.945, 17.337], [0.426, 3.117, 17.31], [3.071, 4.145, 18.195], [4.75, 7.519, 18.211], [1.354, 0.731, 18.224], [0.599, 5.124, 19.107], [2.265, 8.524, 19.154], [3.98, 1.727, 19.067], [3.204, 6.112, 20.009], [4.904, 9.45, 19.976], [1.559, 2.725, 19.967]]}}], "notes_on_the_results": {"notes": ["the relaxation of cell 2 stopped before it had settled, so those values aren't a fully relaxed interface's", "the search could add or remove atoms at the chemical potentials given, as if from a reservoir, and the interface energy includes what that gained; had the two crystals been their only source, with pure elements left over, the same cells would give 3.84 J/m², or less if those elements reacted in turn"]}, "run_times": ["structure search with the learned potential PET-MAD, 4 runs (94 to 208 atoms): 510 to 1,000 s each on 16 vCPUs (Intel Xeon).", "r²SCAN relaxation in our DFT code, 2 runs (94 to 208 atoms): 232 to 1,811 s each on 16 vCPUs (Intel Xeon).", "r²SCAN single point in our DFT code (94 atoms): 238 s on 16 vCPUs (Intel Xeon).", "r²SCAN single point in our DFT code (208 atoms): 218 s on 16 vCPUs (Intel Xeon)."]}